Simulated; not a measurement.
{"series": "On α-AlF₃(01-12) with one added AlF₃ unit, one Al atom takes one H after another", "what_changes": "their number", "about": "These values are gathered from the members' own records, and the series may have further members that aren't given here. A pair of members is compared in the methods that have both. The methods disagree on it if two put it in opposite orders, each by more than any stated margin, and it's otherwise too close to tell if one is within that margin. Signs are counted likewise. A percentage is null where the mean size is within the margin. Agreement between methods doesn't show that they're right.", "quantities": [{"quantity": "the energy to take up the last ligand from its acid, in eV", "methods_and_checks": ["A model of a step in thermal atomic layer etching. Materials and reagents are varied systematically, so this pair needn't be a known or workable etch. Each value is the energy of its equation's right side less the left, so a large positive one is a very unfavourable step. What isn't in square brackets is a gas. Each gas is the one written molecule, though some would condense or form dimers, as those of Al and Ga do strongly. Plane-wave PAW DFT, with no zero-point terms. Learned potentials proposed the structures, r²SCAN+rVV10 converged them, and any other method is a single point on those. RPBE has no dispersion term, so can put a state that dispersion binds, as it does a large adsorbed molecule, far too high. This sort missed our check against the temperatures at which chlorosilanes and TiCl₄ begin to etch fluoride powders, which tests only an order. Over 17 cases, the energy of an atom's whole removal from one flat face in r²SCAN+rVV10 put 28 of 38 like pairs (74%) in the measured order, where the mark was 75% and chance gives 50%. Those cases rest on seven slabs, and no other ligand or sort of surface was tested. With two or more ligands on the atom, one search alone can miss a far lower form. "], "members": [{"member": "1", "note": "[surface] + H₂ → [Al with 1 H] + HF.", "r²SCAN+rVV10": 1.75, "HSE06-D3(BJ)": 1.55, "rev-vdW-DF2": 1.61, "RPBE": 1.48, "ωB97M-V": 1.63}, {"member": "2", "note": "[Al with 1 H] + H₂ → [Al with 2 H] + HF. By a learned potential, the surface with 2 H on its Al atom and 2 F fewer is metastable by about 0.2 eV.", "r²SCAN+rVV10": 2.33, "HSE06-D3(BJ)": 2.07, "rev-vdW-DF2": 2.13, "RPBE": 1.87, "ωB97M-V": 2.24}, {"member": "3", "note": "[Al with 2 H] + H₂ → [Al with 3 H] + HF. With 3 H, a form with a ligand on a neighbouring atom may lie lower. By a learned potential, the surface with 2 H on its Al atom and 2 F fewer is metastable by about 0.2 eV.", "r²SCAN+rVV10": 2.37, "HSE06-D3(BJ)": 2.11, "rev-vdW-DF2": 2.2, "RPBE": 1.95, "ωB97M-V": 2.3}], "agreement": {"margin": 0.03, "all methods but RPBE": {"on_each_member's_sign": {"agree": 3, "disagree": 0}, "on_each_pair's_order": {"agree": 3, "disagree": 0}}, "all methods": {"on_each_member's_sign": {"agree": 3, "disagree": 0}, "on_each_pair's_order": {"agree": 3, "disagree": 0}}, "HSE06-D3(BJ) against r²SCAN+rVV10": {"on_each_member's_sign": {"agree": 3, "disagree": 0}, "on_each_pair's_order": {"agree": 3, "disagree": 0}, "mean_difference": -0.24, "mean_absolute_difference_as_percent_of_the_mean_size": 11.2, "mean_absolute_difference_in_changes_between_members_as_percent_of_their_mean_size": 9.7}, "rev-vdW-DF2 against r²SCAN+rVV10": {"on_each_member's_sign": {"agree": 3, "disagree": 0}, "on_each_pair's_order": {"agree": 3, "disagree": 0}, "mean_difference": -0.17, "mean_absolute_difference_as_percent_of_the_mean_size": 7.9, "mean_absolute_difference_in_changes_between_members_as_percent_of_their_mean_size": 9.7}, "ωB97M-V against r²SCAN+rVV10": {"on_each_member's_sign": {"agree": 3, "disagree": 0}, "on_each_pair's_order": {"agree": 3, "disagree": 0}, "mean_difference": -0.0933, "mean_absolute_difference_as_percent_of_the_mean_size": 4.3, "mean_absolute_difference_in_changes_between_members_as_percent_of_their_mean_size": 8.1}, "RPBE against r²SCAN+rVV10": {"on_each_member's_sign": {"agree": 3, "disagree": 0}, "on_each_pair's_order": {"agree": 3, "disagree": 0}, "mean_difference": -0.383, "mean_absolute_difference_as_percent_of_the_mean_size": 17.8, "mean_absolute_difference_in_changes_between_members_as_percent_of_their_mean_size": 30.6}}}, {"quantity": "the energy for the atom to leave with its ligands, in eV", "methods_and_checks": ["A model of a step in thermal atomic layer etching. Materials and reagents are varied systematically, so this pair needn't be a known or workable etch. Each value is the energy of its equation's right side less the left, so a large positive one is a very unfavourable step. What isn't in square brackets is a gas. Each gas is the one written molecule, though some would condense or form dimers, as those of Al and Ga do strongly. Plane-wave PAW DFT, with no zero-point terms. Learned potentials proposed the structures, r²SCAN+rVV10 converged them, and any other method is a single point on those. RPBE has no dispersion term, so can put a state that dispersion binds, as it does a large adsorbed molecule, far too high. This sort missed our check against the temperatures at which chlorosilanes and TiCl₄ begin to etch fluoride powders, which tests only an order. Over 17 cases, the energy of an atom's whole removal from one flat face in r²SCAN+rVV10 put 28 of 38 like pairs (74%) in the measured order, where the mark was 75% and chance gives 50%. Those cases rest on seven slabs, and no other ligand or sort of surface was tested. With two or more ligands on the atom, one search alone can miss a far lower form. "], "members": [{"member": "1", "note": "[Al with 1 H] → [vacancy] + AlHF₂.", "r²SCAN+rVV10": 3.38, "HSE06-D3(BJ)": 3.08, "rev-vdW-DF2": 2.76, "RPBE": 1.76, "ωB97M-V": 3.2}, {"member": "2", "note": "[Al with 2 H] → [vacancy] + AlH₂F. By a learned potential, the surface with 2 H on its Al atom and 2 F fewer is metastable by about 0.2 eV.", "r²SCAN+rVV10": 2.89, "HSE06-D3(BJ)": 2.68, "rev-vdW-DF2": 2.4, "RPBE": 1.55, "ωB97M-V": 2.71}, {"member": "3", "note": "[Al with 3 H] → [vacancy] + AlH₃. With 3 H, a form with a ligand on a neighbouring atom may lie lower.", "r²SCAN+rVV10": 2.4, "HSE06-D3(BJ)": 2.27, "rev-vdW-DF2": 2.03, "RPBE": 1.31, "ωB97M-V": 2.2}], "agreement": {"margin": 0.03, "all methods but RPBE": {"on_each_member's_sign": {"agree": 3, "disagree": 0}, "on_each_pair's_order": {"agree": 3, "disagree": 0}}, "all methods": {"on_each_member's_sign": {"agree": 3, "disagree": 0}, "on_each_pair's_order": {"agree": 3, "disagree": 0}}, "HSE06-D3(BJ) against r²SCAN+rVV10": {"on_each_member's_sign": {"agree": 3, "disagree": 0}, "on_each_pair's_order": {"agree": 3, "disagree": 0}, "mean_difference": -0.213, "mean_absolute_difference_as_percent_of_the_mean_size": 7.4, "mean_absolute_difference_in_changes_between_members_as_percent_of_their_mean_size": 17.3}, "rev-vdW-DF2 against r²SCAN+rVV10": {"on_each_member's_sign": {"agree": 3, "disagree": 0}, "on_each_pair's_order": {"agree": 3, "disagree": 0}, "mean_difference": -0.493, "mean_absolute_difference_as_percent_of_the_mean_size": 17.1, "mean_absolute_difference_in_changes_between_members_as_percent_of_their_mean_size": 25.5}, "ωB97M-V against r²SCAN+rVV10": {"on_each_member's_sign": {"agree": 3, "disagree": 0}, "on_each_pair's_order": {"agree": 3, "disagree": 0}, "mean_difference": -0.187, "mean_absolute_difference_as_percent_of_the_mean_size": 6.5, "mean_absolute_difference_in_changes_between_members_as_percent_of_their_mean_size": 2.0}, "RPBE against r²SCAN+rVV10": {"on_each_member's_sign": {"agree": 3, "disagree": 0}, "on_each_pair's_order": {"agree": 3, "disagree": 0}, "mean_difference": -1.35, "mean_absolute_difference_as_percent_of_the_mean_size": 46.7, "mean_absolute_difference_in_changes_between_members_as_percent_of_their_mean_size": 54.1}}}, {"quantity": "the energy of the whole removal from this site, in eV", "methods_and_checks": ["A model of a step in thermal atomic layer etching. Materials and reagents are varied systematically, so this pair needn't be a known or workable etch. Each value is the energy of its equation's right side less the left, so a large positive one is a very unfavourable step. What isn't in square brackets is a gas. Each gas is the one written molecule, though some would condense or form dimers, as those of Al and Ga do strongly. Plane-wave PAW DFT, with no zero-point terms. Learned potentials proposed the structures, r²SCAN+rVV10 converged them, and any other method is a single point on those. RPBE has no dispersion term, so can put a state that dispersion binds, as it does a large adsorbed molecule, far too high. This sort missed our check against the temperatures at which chlorosilanes and TiCl₄ begin to etch fluoride powders, which tests only an order. Over 17 cases, the energy of an atom's whole removal from one flat face in r²SCAN+rVV10 put 28 of 38 like pairs (74%) in the measured order, where the mark was 75% and chance gives 50%. Those cases rest on seven slabs, and no other ligand or sort of surface was tested. With two or more ligands on the atom, one search alone can miss a far lower form. "], "members": [{"member": "1", "note": "[surface] + H₂ → [vacancy] + AlHF₂ + HF.", "r²SCAN+rVV10": 5.14, "HSE06-D3(BJ)": 4.63, "rev-vdW-DF2": 4.37, "RPBE": 3.24, "ωB97M-V": 4.83}, {"member": "2", "note": "[surface] + 2 H₂ → [vacancy] + AlH₂F + 2 HF.", "r²SCAN+rVV10": 6.98, "HSE06-D3(BJ)": 6.3, "rev-vdW-DF2": 6.14, "RPBE": 4.9, "ωB97M-V": 6.58}, {"member": "3", "note": "[surface] + 3 H₂ → [vacancy] + AlH₃ + 3 HF.", "r²SCAN+rVV10": 8.86, "HSE06-D3(BJ)": 8.01, "rev-vdW-DF2": 7.96, "RPBE": 6.61, "ωB97M-V": 8.37}], "agreement": {"margin": 0.03, "all methods but RPBE": {"on_each_member's_sign": {"agree": 3, "disagree": 0}, "on_each_pair's_order": {"agree": 3, "disagree": 0}}, "all methods": {"on_each_member's_sign": {"agree": 3, "disagree": 0}, "on_each_pair's_order": {"agree": 3, "disagree": 0}}, "HSE06-D3(BJ) against r²SCAN+rVV10": {"on_each_member's_sign": {"agree": 3, "disagree": 0}, "on_each_pair's_order": {"agree": 3, "disagree": 0}, "mean_difference": -0.68, "mean_absolute_difference_as_percent_of_the_mean_size": 9.7, "mean_absolute_difference_in_changes_between_members_as_percent_of_their_mean_size": 9.1}, "rev-vdW-DF2 against r²SCAN+rVV10": {"on_each_member's_sign": {"agree": 3, "disagree": 0}, "on_each_pair's_order": {"agree": 3, "disagree": 0}, "mean_difference": -0.837, "mean_absolute_difference_as_percent_of_the_mean_size": 12.0, "mean_absolute_difference_in_changes_between_members_as_percent_of_their_mean_size": 3.5}, "ωB97M-V against r²SCAN+rVV10": {"on_each_member's_sign": {"agree": 3, "disagree": 0}, "on_each_pair's_order": {"agree": 3, "disagree": 0}, "mean_difference": -0.4, "mean_absolute_difference_as_percent_of_the_mean_size": 5.7, "mean_absolute_difference_in_changes_between_members_as_percent_of_their_mean_size": 4.8}, "RPBE against r²SCAN+rVV10": {"on_each_member's_sign": {"agree": 3, "disagree": 0}, "on_each_pair's_order": {"agree": 3, "disagree": 0}, "mean_difference": -2.08, "mean_absolute_difference_as_percent_of_the_mean_size": 29.7, "mean_absolute_difference_in_changes_between_members_as_percent_of_their_mean_size": 9.4}}}, {"quantity": "the energy of the whole removal from the bulk crystal, in eV", "methods_and_checks": ["A model of a step in thermal atomic layer etching. Materials and reagents are varied systematically, so this pair needn't be a known or workable etch. Each value is the energy of its equation's right side less the left, so a large positive one is a very unfavourable step. What isn't in square brackets is a gas. Each gas is the one written molecule, though some would condense or form dimers, as those of Al and Ga do strongly. Plane-wave PAW DFT, with no zero-point terms. Learned potentials proposed the structures, r²SCAN+rVV10 converged them, and any other method is a single point on those. RPBE has no dispersion term, so can put a state that dispersion binds, as it does a large adsorbed molecule, far too high. This sort missed our check against the temperatures at which chlorosilanes and TiCl₄ begin to etch fluoride powders, which tests only an order. Over 17 cases, the energy of an atom's whole removal from one flat face in r²SCAN+rVV10 put 28 of 38 like pairs (74%) in the measured order, where the mark was 75% and chance gives 50%. Those cases rest on seven slabs, and no other ligand or sort of surface was tested. With two or more ligands on the atom, one search alone can miss a far lower form. "], "members": [{"member": "1", "note": "[Al's share of the crystal] + H₂ → AlHF₂ + HF.", "r²SCAN+rVV10": 5.05, "HSE06-D3(BJ)": 4.58, "rev-vdW-DF2": 4.35, "RPBE": 3.24, "ωB97M-V": 4.76}, {"member": "2", "note": "[Al's share of the crystal] + 2 H₂ → AlH₂F + 2 HF.", "r²SCAN+rVV10": 6.9, "HSE06-D3(BJ)": 6.25, "rev-vdW-DF2": 6.12, "RPBE": 4.9, "ωB97M-V": 6.51}, {"member": "3", "note": "[Al's share of the crystal] + 3 H₂ → AlH₃ + 3 HF.", "r²SCAN+rVV10": 8.78, "HSE06-D3(BJ)": 7.95, "rev-vdW-DF2": 7.94, "RPBE": 6.61, "ωB97M-V": 8.31}], "agreement": {"margin": 0.03, "all methods but RPBE": {"on_each_member's_sign": {"agree": 3, "disagree": 0}, "on_each_pair's_order": {"agree": 3, "disagree": 0}}, "all methods": {"on_each_member's_sign": {"agree": 3, "disagree": 0}, "on_each_pair's_order": {"agree": 3, "disagree": 0}}, "HSE06-D3(BJ) against r²SCAN+rVV10": {"on_each_member's_sign": {"agree": 3, "disagree": 0}, "on_each_pair's_order": {"agree": 3, "disagree": 0}, "mean_difference": -0.65, "mean_absolute_difference_as_percent_of_the_mean_size": 9.4, "mean_absolute_difference_in_changes_between_members_as_percent_of_their_mean_size": 9.7}, "rev-vdW-DF2 against r²SCAN+rVV10": {"on_each_member's_sign": {"agree": 3, "disagree": 0}, "on_each_pair's_order": {"agree": 3, "disagree": 0}, "mean_difference": -0.773, "mean_absolute_difference_as_percent_of_the_mean_size": 11.2, "mean_absolute_difference_in_changes_between_members_as_percent_of_their_mean_size": 3.8}, "ωB97M-V against r²SCAN+rVV10": {"on_each_member's_sign": {"agree": 3, "disagree": 0}, "on_each_pair's_order": {"agree": 3, "disagree": 0}, "mean_difference": -0.383, "mean_absolute_difference_as_percent_of_the_mean_size": 5.5, "mean_absolute_difference_in_changes_between_members_as_percent_of_their_mean_size": 4.8}, "RPBE against r²SCAN+rVV10": {"on_each_member's_sign": {"agree": 3, "disagree": 0}, "on_each_pair's_order": {"agree": 3, "disagree": 0}, "mean_difference": -1.99, "mean_absolute_difference_as_percent_of_the_mean_size": 28.8, "mean_absolute_difference_in_changes_between_members_as_percent_of_their_mean_size": 9.7}}}, {"quantity": "the energy to take up the last ligand from another reagent, in eV", "methods_and_checks": ["A model of a step in thermal atomic layer etching. Materials and reagents are varied systematically, so this pair needn't be a known or workable etch. Each value is the energy of its equation's right side less the left, so a large positive one is a very unfavourable step. What isn't in square brackets is a gas. Each gas is the one written molecule, though some would condense or form dimers, as those of Al and Ga do strongly. Plane-wave PAW DFT, with no zero-point terms. Learned potentials proposed the structures, r²SCAN+rVV10 converged them, and any other method is a single point on those. RPBE has no dispersion term, so can put a state that dispersion binds, as it does a large adsorbed molecule, far too high. This sort missed our check against the temperatures at which chlorosilanes and TiCl₄ begin to etch fluoride powders, which tests only an order. Over 17 cases, the energy of an atom's whole removal from one flat face in r²SCAN+rVV10 put 28 of 38 like pairs (74%) in the measured order, where the mark was 75% and chance gives 50%. Those cases rest on seven slabs, and no other ligand or sort of surface was tested. With two or more ligands on the atom, one search alone can miss a far lower form. "], "members": [{"member": "1", "note": "[surface] + SiH₄ → [Al with 1 H] + SiH₃F.", "r²SCAN+rVV10": 0.6, "HSE06-D3(BJ)": 0.56, "rev-vdW-DF2": 0.51, "RPBE": 0.51, "ωB97M-V": 0.52}, {"member": "2", "note": "[Al with 1 H] + SiH₄ → [Al with 2 H] + SiH₃F. By a learned potential, the surface with 2 H on its Al atom and 2 F fewer is metastable by about 0.2 eV.", "r²SCAN+rVV10": 1.18, "HSE06-D3(BJ)": 1.07, "rev-vdW-DF2": 1.03, "RPBE": 0.9, "ωB97M-V": 1.14}, {"member": "3", "note": "[Al with 2 H] + SiH₄ → [Al with 3 H] + SiH₃F. With 3 H, a form with a ligand on a neighbouring atom may lie lower. By a learned potential, the surface with 2 H on its Al atom and 2 F fewer is metastable by about 0.2 eV.", "r²SCAN+rVV10": 1.22, "HSE06-D3(BJ)": 1.11, "rev-vdW-DF2": 1.1, "RPBE": 0.98, "ωB97M-V": 1.2}], "agreement": {"margin": 0.03, "all methods but RPBE": {"on_each_member's_sign": {"agree": 3, "disagree": 0}, "on_each_pair's_order": {"agree": 3, "disagree": 0}}, "all methods": {"on_each_member's_sign": {"agree": 3, "disagree": 0}, "on_each_pair's_order": {"agree": 3, "disagree": 0}}, "HSE06-D3(BJ) against r²SCAN+rVV10": {"on_each_member's_sign": {"agree": 3, "disagree": 0}, "on_each_pair's_order": {"agree": 3, "disagree": 0}, "mean_difference": -0.0867, "mean_absolute_difference_as_percent_of_the_mean_size": 8.7, "mean_absolute_difference_in_changes_between_members_as_percent_of_their_mean_size": 11.3}, "rev-vdW-DF2 against r²SCAN+rVV10": {"on_each_member's_sign": {"agree": 3, "disagree": 0}, "on_each_pair's_order": {"agree": 3, "disagree": 0}, "mean_difference": -0.12, "mean_absolute_difference_as_percent_of_the_mean_size": 12.0, "mean_absolute_difference_in_changes_between_members_as_percent_of_their_mean_size": 9.7}, "ωB97M-V against r²SCAN+rVV10": {"on_each_member's_sign": {"agree": 3, "disagree": 0}, "on_each_pair's_order": {"agree": 3, "disagree": 0}, "mean_difference": -0.0467, "mean_absolute_difference_as_percent_of_the_mean_size": 4.7, "mean_absolute_difference_in_changes_between_members_as_percent_of_their_mean_size": 9.7}, "RPBE against r²SCAN+rVV10": {"on_each_member's_sign": {"agree": 3, "disagree": 0}, "on_each_pair's_order": {"agree": 3, "disagree": 0}, "mean_difference": -0.203, "mean_absolute_difference_as_percent_of_the_mean_size": 20.3, "mean_absolute_difference_in_changes_between_members_as_percent_of_their_mean_size": 30.6}}}, {"quantity": "the energy of the whole removal from this site by that reagent, in eV", "methods_and_checks": ["A model of a step in thermal atomic layer etching. Materials and reagents are varied systematically, so this pair needn't be a known or workable etch. Each value is the energy of its equation's right side less the left, so a large positive one is a very unfavourable step. What isn't in square brackets is a gas. Each gas is the one written molecule, though some would condense or form dimers, as those of Al and Ga do strongly. Plane-wave PAW DFT, with no zero-point terms. Learned potentials proposed the structures, r²SCAN+rVV10 converged them, and any other method is a single point on those. RPBE has no dispersion term, so can put a state that dispersion binds, as it does a large adsorbed molecule, far too high. This sort missed our check against the temperatures at which chlorosilanes and TiCl₄ begin to etch fluoride powders, which tests only an order. Over 17 cases, the energy of an atom's whole removal from one flat face in r²SCAN+rVV10 put 28 of 38 like pairs (74%) in the measured order, where the mark was 75% and chance gives 50%. Those cases rest on seven slabs, and no other ligand or sort of surface was tested. With two or more ligands on the atom, one search alone can miss a far lower form. "], "members": [{"member": "1", "note": "[surface] + SiH₄ → [vacancy] + AlHF₂ + SiH₃F.", "r²SCAN+rVV10": 3.98, "HSE06-D3(BJ)": 3.64, "rev-vdW-DF2": 3.27, "RPBE": 2.27, "ωB97M-V": 3.72}, {"member": "2", "note": "[surface] + 2 SiH₄ → [vacancy] + AlH₂F + 2 SiH₃F.", "r²SCAN+rVV10": 4.67, "HSE06-D3(BJ)": 4.3, "rev-vdW-DF2": 3.94, "RPBE": 2.96, "ωB97M-V": 4.37}, {"member": "3", "note": "[surface] + 3 SiH₄ → [vacancy] + AlH₃ + 3 SiH₃F.", "r²SCAN+rVV10": 5.39, "HSE06-D3(BJ)": 5.01, "rev-vdW-DF2": 4.66, "RPBE": 3.7, "ωB97M-V": 5.06}], "agreement": {"margin": 0.03, "all methods but RPBE": {"on_each_member's_sign": {"agree": 3, "disagree": 0}, "on_each_pair's_order": {"agree": 3, "disagree": 0}}, "all methods": {"on_each_member's_sign": {"agree": 3, "disagree": 0}, "on_each_pair's_order": {"agree": 3, "disagree": 0}}, "HSE06-D3(BJ) against r²SCAN+rVV10": {"on_each_member's_sign": {"agree": 3, "disagree": 0}, "on_each_pair's_order": {"agree": 3, "disagree": 0}, "mean_difference": -0.363, "mean_absolute_difference_as_percent_of_the_mean_size": 7.8, "mean_absolute_difference_in_changes_between_members_as_percent_of_their_mean_size": 2.8}, "rev-vdW-DF2 against r²SCAN+rVV10": {"on_each_member's_sign": {"agree": 3, "disagree": 0}, "on_each_pair's_order": {"agree": 3, "disagree": 0}, "mean_difference": -0.723, "mean_absolute_difference_as_percent_of_the_mean_size": 15.5, "mean_absolute_difference_in_changes_between_members_as_percent_of_their_mean_size": 1.4}, "ωB97M-V against r²SCAN+rVV10": {"on_each_member's_sign": {"agree": 3, "disagree": 0}, "on_each_pair's_order": {"agree": 3, "disagree": 0}, "mean_difference": -0.297, "mean_absolute_difference_as_percent_of_the_mean_size": 6.3, "mean_absolute_difference_in_changes_between_members_as_percent_of_their_mean_size": 5.0}, "RPBE against r²SCAN+rVV10": {"on_each_member's_sign": {"agree": 3, "disagree": 0}, "on_each_pair's_order": {"agree": 3, "disagree": 0}, "mean_difference": -1.7, "mean_absolute_difference_as_percent_of_the_mean_size": 36.4, "mean_absolute_difference_in_changes_between_members_as_percent_of_their_mean_size": 1.4}}}]}